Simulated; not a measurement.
{"formula": "BaAu2", "space_group": "P6/mmm", "property": "band gap", "method": {"name": "HSE06, without phonons or spin–orbit coupling", "program": "dft", "known_error": "In our tests HSE06 closed several narrow gaps, of up to 0.3 eV, and an optical one of 0.75 eV. A zero can also be false where the real crystal has a lower symmetry."}, "values": {"band_gap_eV": 0.0, "band_gap_with_spin_orbit_eV": null}, "structure": {"cell": {"a": 4.841, "c": 4.196}, "sites": [["Ba", "1a", 0, 0, 0], ["Au", "2d", "1/3", "2/3", 0.5]], "relaxed_in": "r²SCAN", "starting_structure": "a measured one from the Crystallography Open Database"}, "ground_state": {"method": "r²SCAN", "program": "dft", "energy_above_hull_meV_per_atom": 0, "band_gap_eV": 0.0, "band_gap_with_spin_orbit_eV": 0.0, "magnetic_order": "none"}, "notes_on_the_results": {"notes": ["HSE06 with spin–orbit coupling wasn't run, since so plain a metal would have no gap with it either."]}, "run_times": {"this_property": ["HSE06 single point with band energies (3 atoms, 252 k-points, bands at 4 k-points): 43 s on 16 vCPUs (Intel Xeon)."]}}